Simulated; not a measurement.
{"formula": "BaSrZnS3", "space_group": "Pnma", "property": "spin–orbit splittings at the band edges", "method": {"name": "r²SCAN with spin–orbit coupling", "program": "dft", "known_error": "In our tests on 11 semiconductors with no atom heavier than tellurium, r²SCAN's split-off energies were typically 5% under the measured ones (in Carrier and Wei, arXiv:cond-mat/0403409), while its gaps are usually too narrow, and its spin splittings have had only one test against measurement (Sakano et al., arXiv:1205.3005)."}, "notes": ["The bands, and so the gap, were made self-consistent with spin–orbit coupling, with no atom moved.", "The crystal has an inversion, which with time reversal keeps every level twofold, so no band's spins are split.", "The remaining notes are on the crystal's structure and ground state.", "The gap in r²SCAN+rVV10 is typically 20 to 30% too narrow, by our tests."], "caution": "Some of these results are doubtful; see the notes after them.", "values": {"r²SCAN_gap_without_the_coupling_eV": 2.56, "r²SCAN_gap_with_the_coupling_eV": 2.54, "valence_top_at": "Γ", "conduction_bottom_at": "Γ", "valence_spin_splitting_meV": 0, "valence_spin_splitting_coefficient_α_eV_Å": 0, "conduction_spin_splitting_meV": 0, "conduction_spin_splitting_coefficient_α_eV_Å": 0}, "structure": {"cell": {"a": 8.935, "b": 4.182, "c": 16.093}, "sites": [["Ba", "4c", 0.0745, 0.25, 0.2052], ["Sr", "4c", 0.2709, 0.25, 0.9554], ["Zn", "4c", 0.1354, 0.25, 0.6333], ["S", "4c", 0.1879, 0.25, 0.7758], ["S", "4c", 0.3583, 0.25, 0.5597], ["S", "4c", 0.4943, 0.25, 0.1007]], "relaxed_in": "r²SCAN+rVV10", "starting_structure": "a calculated one from the Open Quantum Materials Database"}, "ground_state": {"method": "r²SCAN+rVV10", "program": "dft", "energy_above_hull_meV_per_atom": 28, "magnetic_order": "none"}, "notes_on_the_results": {"notes": ["Without the coupling, the valence edge at Γ has three levels within 76 meV. With it, the second pair of levels there lies 34 meV lower than the first, and the third 138 meV lower. The closest fit to one threefold level has a split-off energy of 106 meV. That doesn't count as a value, since without the coupling another level lies only 157 meV beyond them, and may be among those pairs.", "Without the coupling, the conduction edge isn't a threefold level that lies clear of the other bands, so it gets no split-off energy."]}, "run_times": {"this_property": ["r²SCAN single point (24 atoms, 16 k-points): 17 s on 4 vCPUs (AMD EPYC).", "r²SCAN single point (24 atoms, 72 k-points): 16 s on 16 vCPUs (AMD EPYC).", "r²SCAN single point with band energies (24 atoms, 16 k-points, bands at 42 k-points): 15 s on 16 vCPUs (AMD EPYC).", "r²SCAN single point with band energies (24 atoms, 16 k-points, bands at 4 k-points): 18 s on 4 vCPUs (AMD EPYC).", "r²SCAN+SOC single point with band energies (24 atoms, 16 k-points, with a search for the band edges over many further k-points): 25 s on 16 vCPUs (AMD EPYC).", "Together these used 17 vCPU-minutes."]}}